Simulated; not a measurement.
{"formula": "La6CoIr", "space_group": "R-3", "property": "magnetic moments under pressure", "method": {"name": "r²SCAN, from cells of slightly less and more volume with the shape and atoms relaxed, at 0 K", "program": "dft", "known_error": "In our tests of r²SCAN on three strongly magnetic metals, the net moment's fall with pressure was within 12% of the measured one in two of them, but three times too small in YFe₂, and in 29 crystals whose d ln m/d ln V was 1 or more, another meta-GGA found no magnetic order in half, and typically differed by a factor of two in the rest."}, "notes": ["The values leave out spin–orbit coupling.", "The remaining notes are on the crystal's structure and ground state.", "r²SCAN puts the magnetic metals Cr, Fe and Co too low in energy beside many of their compounds, so one that has been made can seem unstable, most of all where that element is among its competing phases."], "caution": "The crystal's structure or ground state is in some doubt; see the notes after the results.", "values": {"log_moment_slope_with_log_volume": null, "hydrostatic_bulk_modulus_GPa": 34.3}, "structure": {"cell": {"a": 6.895, "c": 19.965}, "sites": [["La", "18f", -0.0006, 0.3269, 0.9185], ["Co", "3a", 0, 0, 0], ["Ir", "3b", 0, 0, 0.5]], "relaxed_in": "r²SCAN", "starting_structure": "a calculated one from the Alexandria database"}, "ground_state": {"method": "r²SCAN", "program": "dft", "energy_above_hull_meV_per_atom": 64, "magnetic_order": "ferromagnetic", "kind_of_order_is_decided_in_this_method": false}, "notes_on_the_results": {"notes": ["With 2% less and more volume (steps of 0.02 in ln V), and the shape and atoms relaxed, in the same magnetic order, the pressure changes by +0.72 and −0.66 GPa, which is a bulk modulus of 34.3 GPa. Each 1% of volume changes a by 0.37% and c by 0.25%.", "The moments are lost when squeezed, so no slope is given. From the squeezed cell to the stretched one, the integral of the spin density's size is 0.000, 0.060 and 0.130 μB per atom.", "The remaining notes are on the crystal's structure and ground state.", "The magnetic order is undecided, since the lowest states are too close to rank with confidence. DFT often gives a metal weak moments that the real one lacks, so this one's may not be real."]}, "run_times": {"this_property": ["r²SCAN relaxation in a fixed cell, 6 runs (8 atoms, 7×7×7 k-mesh, spin-polarised): from 27 s (1 step) to 2.2 min (3 steps) on 16 vCPUs, summing to 7.5 min."]}}